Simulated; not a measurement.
{"formula": "InGaIrO6", "space_group": "P-31c", "property": "band gap and magnetic moments under pressure", "method": {"name": "r²SCAN, from cells of slightly less and more volume with the shape and atoms relaxed, at 0 K", "program": "dft", "known_error": "In our tests of r²SCAN on nine mostly stiff crystals without moments, the gap's dE/d ln V was on average 1.0 eV from the measured one and its dE/dP 7 meV per GPa, though a soft crystal's error per GPa can be many times that, and those tests say nothing of a magnet's slopes."}, "notes": ["The slopes leave out spin–orbit coupling, which can change them.", "The remaining notes are on the crystal's structure and ground state.", "The magnetic orders were compared without spin–orbit coupling, which is strong on Ir, and can change which is lowest.", "r²SCAN can choose the wrong magnetic order, or give one to a crystal that really has none."], "caution": "Some of these results are doubtful; see the notes after them.", "values": {"gap_slope_with_pressure_meV_per_GPa": -4.6, "gap_slope_with_log_volume_eV": 0.78, "least_direct_gap_slope_with_log_volume_eV": 0.83, "log_moment_slope_with_log_volume": 0.27, "hydrostatic_bulk_modulus_GPa": 170}, "structure": {"cell": {"a": 5.084, "c": 9.082}, "sites": [["In", "2b", 0, 0, 0], ["Ga", "2c", "1/3", "2/3", 0.25], ["Ir", "2d", "2/3", "1/3", 0.25], ["O", "12i", 0.0061, 0.359, 0.6349]], "relaxed_in": "r²SCAN", "starting_structure": "a calculated one from the Alexandria database"}, "ground_state": {"method": "r²SCAN", "program": "dft", "energy_above_hull_meV_per_atom": 49, "band_gap_eV": 0.51, "band_gap_with_spin_orbit_eV": 0.43, "magnetic_order": "antiferromagnetic", "kind_of_order_is_decided_in_this_method": false}, "notes_on_the_results": {"notes": ["With 2% less and more volume (steps of 0.02 in ln V), and the shape and atoms relaxed, in the same magnetic order, the pressure changes by +3.56 and −3.24 GPa, which is a bulk modulus of 170 GPa. Each 1% of volume changes a by 0.21% and c by 0.59%.", "The r²SCAN gap changes by −16 meV when squeezed and by +15 meV when stretched, so dE/d ln V is 0.78 eV and dE/dP is −4.6 meV per GPa.", "The least direct gap changes by −17 meV when squeezed and by +17 meV when stretched, so its dE/d ln V is 0.83 eV and its dE/dP is −4.9 meV per GPa.", "The integral of the spin density's size, which is 0.29 μB per atom, changes by −0.55% when squeezed and by +0.51% when stretched, so d ln m/d ln V is 0.27.", "A slope of under 1 eV in the volume is within the method's error, so even its sign is unsure.", "The remaining notes are on the crystal's structure and ground state.", "The magnetic order is undecided, since the states that were compared may fill their orbitals differently.", "Without a U, the gap in r²SCAN of a compound with moments on an open d shell can be several times too narrow."]}, "run_times": {"this_property": ["r²SCAN relaxation in a fixed cell, 7 runs (36 atoms, 90 k-points, spin-polarised): from 29 s (2 steps) to 65 s (5 steps) on 16 vCPUs (AMD EPYC), summing to 5.3 min.", "r²SCAN single point with band energies, 3 runs (36 atoms, 90 k-points, bands at 58 k-points, spin-polarised): 43 to 57 s each on 16 vCPUs (AMD EPYC), summing to 2.6 min.", "Together these used 2.1 vCPU-hours."]}}